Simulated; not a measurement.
{"material": "amorphous SiO₂/largely crystalline HfO₂ with an oxide layer of 75% Ac and 25% Ce", "family": "dipole layers between amorphous silica and largely crystalline hafnia", "design": {"dopant": "Ac", "codopant": "Ce", "share": 25}, "added_cations_1e14_per_cm2": {"Ac": 5.44, "Ce": 1.81}, "method": "Learned potentials made this structure. NEP89 quenched the two films, and PET-MAD relaxed them, and then, with every mass set to 25 u, melted the middle of the stack at 5000 K, held it at 3200 K for 4.5 ps, cooled it to 1400 K in 9 ps and then to 100 K, and relaxed it. r²SCAN at 500 eV (PAW, Γ point, dipole correction) then relaxed it for up to 12 steps, towards 0.12 eV/Å. Atoms tagged 0 stayed where the potentials put them, and those tagged 2 moved as one body. The undoped stacks' and crystalline oxides' values were calculated beforehand in the DFT code, with the same PAW files. A threshold shift is the vacuum step of a blank, which is the same stack with a layer of HfO₂, less this stack's.", "check_against_measurements": "This method missed its check: for six elements, differences between mean shifts were 0.32 V off, where 0.25 was allowed and predicting no change gives 0.44. That supports a large change's direction, and not its size. The other quantities are unchecked. No measured shift was compared for Ac. No measured shift was compared for Ce.", "limits": "There is no silicon channel, gate metal or fixed charge, and the layer was put at the interface by hand. The potentials have no explicit long-range electrostatics. PET-MAD's energies favour large dipoles more than r²SCAN's do, so it probably exaggerates differences between layers. The slab's free faces can set its gap. The melt's height is fixed by an assumed volume for each oxide, which the added thickness mostly repeats.", "note": "This is one small glass. Its step scatters from glass to glass by 0.6 to 1.2 V, depending on the layer, so only the mean of many is a prediction. A state's shares are as the DFT code divides it among the atoms, and another division would give other shares.", "zero_of_the_shifts": "The blank only adds HfO₂ to HfO₂, which should shift nothing, yet its vacuum step lies 0.26 ± 0.05 V from that of the stack with no layer, for an unknown cause. So the zero of these shifts is unsure by about that much, and those from the blank were mostly more negative than the measured ones.", "threshold_shift_of_all_cells_V": {"mean": -0.518, "standard_error": 0.067, "cells": 126, "mean_from_the_stack_with_no_layer": -0.249}, "r2SCAN": {"vacuum_step_hafnia_less_silica_eV": -0.608, "slab_gap_eV": 0.744, "highest_filled_state_shares": {"O": 0.93, "Si": 0.0, "Hf": 0.01, "Ac": 0.04, "Ce": 0.02}, "lowest_empty_state_shares": {"O": 0.04, "Si": 0.0, "Hf": 0.0, "Ac": 0.0, "Ce": 0.96}, "threshold_shift_V": -0.952, "largest_force_left_eV_per_angstrom": 0.418, "dopants": {"Ac": {"effective_coordination_number": 5.37, "oxygen_bond_angstrom": 2.541, "share_of_its_oxygens_on_Si": 0.5, "share_of_its_oxygens_on_Hf": 0.54}, "Ce": {"effective_coordination_number": 3.53, "oxygen_bond_angstrom": 2.127, "share_of_its_oxygens_on_Si": 0.75, "share_of_its_oxygens_on_Hf": 0.12}}, "Si_O_Si_bridges": 40, "oxygens_on_one_Si": 16, "O_O_bonds": 0}, "structure_from_the_learned_potentials": {"cell_angstrom": [10.5, 10.5, 30.0], "elements": "O O Si O O O O Si Si O O Si O O O Si O O Si Si Si O O Si O O O Si O O Si Si O O O O O Si Si O O O Si Si O O Si O O Si O O O O O O O O O Si O Si Si O O O O Si Si O O Si O Hf O Hf O Hf Hf O O Hf Hf O O O O Hf O O O O O O O Hf O Hf O Hf O Hf O O Hf O O Hf O O O Hf O Hf O O O O O Hf O O O Hf O O O O Hf Hf O Hf Hf Hf O O O Hf O O O O O Hf O O O O Ac O Ac Ce Ac O O O Ac O O O O O Ce Ac Ac", "tags": "011101000101001110010010000011001100010010101110111010100001101011110111112211121121222211222112111112122111222222221111121112121221121222211222111111111111111111111", "positions_angstrom": [[2.293, 9.936, 7.317], [10.221, 0.374, 11.363], [2.957, 9.044, 15.742], [1.544, 5.014, 11.873], [10.026, 10.475, 7.522], [7.289, 6.949, 11.957], [7.614, 9.796, 6.213], [3.198, 8.731, 6.723], [0.568, 2.601, 8.79], [2.999, 0.485, 12.381], [9.346, 1.275, 5.425], [1.979, 9.976, 13.056], [1.461, 1.271, 8.798], [9.196, 4.045, 5.557], [4.646, 0.585, 10.468], [5.382, 5.222, 9.402], [2.166, 7.675, 16.099], [6.15, 9.936, 8.369], [1.002, 10.329, 8.217], [6.068, 5.881, 12.175], [3.392, 6.002, 7.599], [3.493, 7.612, 7.876], [6.772, 4.472, 12.611], [0.441, 7.893, 5.922], [5.853, 1.203, 6.407], [0.282, 7.858, 7.564], [1.754, 5.787, 7.665], [6.083, 5.442, 6.864], [9.97, 6.608, 12.57], [7.243, 0.681, 10.673], [0.398, 6.431, 8.374], [9.341, 2.633, 6.346], [6.515, 4.167, 9.842], [3.401, 2.897, 11.376], [2.081, 8.043, 5.65], [0.166, 2.857, 7.248], [4.703, 9.292, 6.241], [1.887, 3.456, 11.267], [6.062, 10.117, 6.752], [10.09, 9.16, 5.341], [0.613, 2.955, 15.407], [6.029, 2.026, 8.868], [2.104, 3.547, 15.67], [9.2, 10.286, 6.117], [0.869, 9.37, 9.524], [1.422, 3.638, 9.724], [0.128, 9.373, 10.932], [9.614, 5.577, 7.779], [0.95, 2.535, 12.197], [4.157, 1.456, 11.77], [9.639, 2.468, 9.574], [6.267, 6.156, 8.307], [4.974, 6.148, 13.39], [4.55, 5.86, 6.398], [1.273, 8.907, 12.042], [10.116, 6.56, 5.411], [7.469, 5.895, 6.091], [5.995, 3.833, 6.868], [8.076, 2.392, 7.326], [6.041, 0.549, 9.605], [2.783, 9.007, 14.083], [9.087, 5.544, 6.202], [10.467, 1.337, 12.637], [3.85, 4.76, 8.569], [9.302, 8.459, 10.979], [9.465, 4.406, 11.482], [5.08, 5.957, 10.834], [0.008, 5.593, 11.375], [6.465, 2.39, 7.35], [2.911, 2.696, 16.823], [0.331, 6.385, 9.985], [8.688, 7.711, 12.307], [7.78, 3.414, 15.307], [8.104, 0.572, 20.513], [4.675, 0.538, 22.649], [8.167, 1.8, 24.228], [6.588, 1.844, 20.103], [1.192, 5.98, 20.533], [2.897, 3.26, 19.142], [6.413, 2.951, 24.657], [4.676, 7.378, 19.11], [4.073, 0.848, 17.063], [9.913, 4.386, 23.126], [1.134, 2.118, 18.877], [4.674, 5.788, 22.644], [9.92, 0.509, 24.602], [1.164, 0.543, 22.645], [4.669, 7.047, 24.225], [9.982, 7.951, 17.344], [2.991, 3.772, 14.295], [9.923, 8.201, 24.655], [8.17, 8.516, 22.842], [4.672, 8.515, 22.837], [6.384, 9.948, 20.995], [9.046, 1.914, 13.124], [4.668, 1.8, 24.228], [6.399, 5.148, 20.879], [4.517, 5.833, 20.446], [10.02, 7.126, 20.669], [9.98, 3.366, 19.256], [4.301, 10.065, 18.748], [1.165, 1.8, 24.227], [1.469, 7.275, 18.881], [1.164, 3.267, 22.836], [1.166, 7.051, 24.222], [2.95, 9.864, 21.01], [4.485, 2.012, 18.662], [0.77, 6.43, 17.095], [6.424, 0.51, 24.6], [4.667, 3.262, 22.833], [2.916, 5.758, 24.588], [9.92, 9.638, 23.129], [8.163, 5.793, 22.645], [2.916, 4.381, 23.123], [8.164, 3.266, 22.838], [1.159, 5.791, 22.642], [1.156, 9.817, 19.058], [2.799, 4.548, 20.881], [7.889, 7.486, 19.29], [9.819, 8.585, 19.248], [2.894, 7.122, 20.922], [2.917, 8.198, 24.654], [9.79, 1.864, 20.611], [4.813, 0.747, 20.424], [2.97, 1.859, 20.631], [6.418, 5.758, 24.601], [9.99, 4.616, 20.99], [6.417, 8.2, 24.659], [2.968, 8.577, 19.49], [6.423, 9.633, 23.131], [8.175, 0.542, 22.647], [1.122, 0.745, 20.52], [8.275, 5.943, 20.503], [6.416, 4.385, 23.128], [4.405, 4.602, 18.891], [9.915, 2.952, 24.655], [2.917, 0.509, 24.596], [8.169, 7.048, 24.229], [2.916, 2.95, 24.653], [6.052, 5.42, 16.524], [9.935, 9.846, 21.029], [1.169, 8.518, 22.831], [9.914, 5.759, 24.598], [2.92, 9.634, 23.128], [2.343, 10.435, 16.295], [5.316, 1.756, 12.839], [8.934, 2.396, 17.904], [8.643, 10.166, 18.798], [5.476, 3.746, 14.566], [2.11, 5.14, 16.102], [6.351, 7.502, 17.395], [9.35, 4.174, 14.391], [6.644, 3.381, 17.959], [5.502, 1.608, 16.006], [8.442, 8.729, 13.48], [1.006, 4.784, 18.724], [7.22, 0.205, 13.897], [9.98, 5.667, 15.7], [8.431, 4.735, 18.933], [8.32, 0.127, 15.744], [0.775, 0.378, 13.725], [4.518, 9.124, 16.146], [7.947, 2.879, 10.718], [2.67, 6.228, 13.902], [10.183, 0.671, 16.802]]}, "structure_after_r2SCAN": {"cell_angstrom": [10.5, 10.5, 30.0], "elements": "O O Si O O O O Si Si O O Si O O O Si O O Si Si Si O O Si O O O Si O O Si Si O O O O O Si Si O O O Si Si O O Si O O Si O O O O O O O O O Si O Si Si O O O O Si Si O O Si O Hf O Hf O Hf Hf O O Hf Hf O O O O Hf O O O O O O O Hf O Hf O Hf O Hf O O Hf O O Hf O O O Hf O Hf O O O O O Hf O O O Hf O O O O Hf Hf O Hf Hf Hf O O O Hf O O O O O Hf O O O O Ac O Ac Ce Ac O O O Ac O O O O O Ce Ac Ac", "tags": "011101000101001110010010000011001100010010101110111010100001101011110111112211121121222211222112111112122111222222221111121112121221121222211222111111111111111111111", "positions_angstrom": [[2.293, 9.936, 7.317], [10.406, 0.455, 11.304], [3.457, 9.21, 15.498], [1.585, 5.06, 11.785], [10.026, 10.475, 7.522], [7.428, 6.941, 11.622], [7.614, 9.796, 6.213], [3.198, 8.731, 6.723], [0.568, 2.601, 8.79], [3.111, 0.675, 12.382], [9.346, 1.275, 5.425], [2.148, 10.071, 12.976], [1.461, 1.271, 8.798], [9.196, 4.045, 5.557], [4.68, 0.571, 10.436], [5.376, 5.207, 9.385], [2.82, 7.799, 15.956], [6.15, 9.936, 8.369], [1.002, 10.329, 8.217], [6.209, 5.944, 12.034], [3.392, 6.002, 7.599], [3.493, 7.612, 7.876], [6.881, 4.52, 12.444], [0.441, 7.893, 5.922], [5.853, 1.203, 6.407], [0.282, 7.858, 7.564], [1.754, 5.787, 7.665], [6.083, 5.442, 6.864], [10.009, 6.613, 12.529], [7.313, 0.685, 10.615], [0.398, 6.431, 8.374], [9.341, 2.633, 6.346], [6.512, 4.157, 9.803], [3.466, 2.951, 11.172], [2.081, 8.043, 5.65], [0.166, 2.857, 7.248], [4.703, 9.292, 6.241], [1.952, 3.504, 11.204], [6.062, 10.117, 6.752], [10.09, 9.16, 5.341], [0.999, 3.106, 15.204], [6.029, 2.026, 8.868], [2.507, 3.704, 15.333], [9.2, 10.286, 6.117], [0.903, 9.347, 9.495], [1.42, 3.669, 9.674], [0.241, 9.425, 10.937], [9.614, 5.577, 7.779], [1.048, 2.604, 12.191], [4.268, 1.582, 11.674], [9.636, 2.477, 9.574], [6.267, 6.156, 8.307], [5.263, 6.34, 13.307], [4.55, 5.86, 6.398], [1.449, 8.974, 11.981], [10.116, 6.56, 5.411], [7.469, 5.895, 6.091], [5.995, 3.833, 6.868], [8.076, 2.392, 7.326], [6.075, 0.549, 9.594], [3.061, 9.088, 13.886], [9.087, 5.544, 6.202], [10.582, 1.384, 12.608], [3.85, 4.76, 8.569], [9.392, 8.578, 11.066], [9.525, 4.386, 11.444], [5.08, 5.975, 10.794], [0.033, 5.595, 11.341], [6.465, 2.39, 7.35], [3.465, 2.911, 16.41], [0.316, 6.429, 9.971], [8.716, 7.702, 12.269], [8.136, 3.427, 15.21], [8.726, 0.794, 20.188], [5.328, 0.748, 22.314], [8.82, 2.01, 23.893], [7.205, 2.058, 19.81], [1.841, 6.16, 20.233], [3.528, 3.48, 18.857], [7.066, 3.161, 24.322], [5.351, 7.646, 18.792], [4.527, 1.047, 16.756], [10.566, 4.595, 22.791], [1.802, 2.341, 18.585], [5.327, 5.998, 22.309], [10.572, 0.719, 24.268], [1.816, 0.753, 22.31], [5.322, 7.257, 23.891], [10.592, 8.207, 17.046], [3.283, 3.921, 13.906], [10.575, 8.41, 24.32], [8.823, 8.726, 22.507], [5.324, 8.724, 22.502], [7.024, 10.159, 20.665], [9.164, 1.882, 13.141], [5.32, 2.01, 23.894], [7.056, 5.333, 20.469], [5.181, 6.098, 20.068], [10.675, 7.306, 20.449], [10.625, 3.525, 18.902], [4.889, 10.298, 18.405], [1.817, 2.01, 23.892], [2.008, 7.513, 18.634], [1.816, 3.477, 22.501], [1.819, 7.261, 23.887], [3.625, 10.06, 20.676], [5.086, 2.26, 18.31], [1.353, 6.614, 16.879], [7.076, 0.72, 24.265], [5.319, 3.472, 22.499], [3.569, 5.968, 24.253], [10.572, 9.847, 22.794], [8.815, 6.003, 22.31], [3.568, 4.591, 22.788], [8.817, 3.476, 22.503], [1.811, 6.001, 22.307], [1.793, 10.031, 18.762], [3.455, 4.755, 20.566], [8.596, 7.708, 19.032], [10.507, 8.748, 19.032], [3.539, 7.321, 20.586], [3.57, 8.408, 24.319], [10.425, 2.06, 20.288], [5.436, 0.953, 20.081], [3.625, 2.068, 20.338], [7.07, 5.968, 24.266], [10.654, 4.782, 20.659], [7.07, 8.41, 24.324], [3.626, 8.766, 19.159], [7.075, 9.843, 22.796], [8.828, 0.752, 22.312], [1.772, 0.956, 20.186], [8.944, 6.133, 20.177], [7.068, 4.595, 22.793], [4.974, 4.874, 18.526], [10.567, 3.162, 24.32], [3.57, 0.718, 24.261], [8.821, 7.258, 23.895], [3.568, 3.159, 24.318], [6.82, 5.685, 16.248], [10.583, 10.05, 20.716], [1.822, 8.727, 22.497], [10.566, 5.969, 24.263], [3.573, 9.843, 22.794], [2.786, 10.569, 16.064], [5.507, 1.936, 12.613], [9.51, 2.527, 17.629], [9.282, 10.313, 18.531], [5.752, 3.98, 14.548], [2.532, 5.301, 15.759], [7.283, 7.918, 16.949], [9.69, 4.282, 14.434], [7.237, 3.727, 17.784], [5.928, 1.699, 15.616], [8.284, 8.533, 13.525], [1.652, 5.0, 18.402], [7.164, 0.208, 13.959], [10.456, 5.821, 15.562], [9.171, 4.988, 18.573], [8.359, -0.302, 15.801], [0.902, 0.394, 13.685], [5.034, 9.445, 15.702], [7.938, 2.891, 10.775], [2.93, 6.416, 13.565], [10.416, 0.577, 16.48]]}, "run_times": ["melt and quench of 2 cells with the learned potential PET-MAD, 64 runs (165 atoms): 2,107 to 7,137 s each on 4 vCPUs (AMD EPYC, Intel Xeon).", "r²SCAN relaxation, 128 runs (165 atoms): 450 to 18,720 s each on 16 vCPUs (AMD EPYC, Intel Xeon).", "HSE06 single point, 4 runs (165 atoms): 809 to 3,202 s each on 16 vCPUs (AMD EPYC, Intel Xeon)."]}